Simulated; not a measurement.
{"formula": "Ba8Pt3Si43", "space_group": "R32", "property": "electric field gradients and quadrupole couplings", "method": {"name": "r²SCAN", "program": "dft", "known_error": "These runs use's own PAW data, which differ from the ground state's."}, "notes": ["The gradients are for atoms at rest. Vzz is the tensor's principal value of largest size. A coupling is the size of eQVzz/h, for the isotope's tabulated quadrupole moment Q (Stone, IAEA, INDC(NDS)-0833, 2021). A site's number counts its element's sites in the structure's order.", "Spin–orbit coupling is left out, which can move the gradients at and beside Pt. In our tests it moved some heavy elements' by next to nothing, and Bi's in Bi₂Se₃ by over half.", "We haven't compared a gradient at Pt with measurement, so the known error doesn't cover it."], "caution": "Some of these results are doubtful; see the notes after them.", "structure": {"cell": {"a": 14.69, "c": 17.969}, "sites": [["Ba", "6c", 0, 0, 0.2475], ["Ba", "9d", 0.2376, 0, 0], ["Ba", "9e", 0.7375, 0, 0.5], ["Pt", "9d", 0.7504, 0, 0], ["Si", "6c", 0, 0, 0.0663], ["Si", "6c", 0, 0, 0.4353], ["Si", "9e", 0.249, 0, 0.5], ["Si", "18f", 0.0185, 0.8535, 0.1048], ["Si", "18f", 0.0258, 0.1658, 0.6088], ["Si", "18f", 0.0635, 0.2435, 0.1882], ["Si", "18f", 0.0625, 0.8132, 0.6867], ["Si", "18f", 0.0868, 0.5422, 0.4765], ["Si", "18f", 0.0876, 0.5434, 0.9797]], "relaxed_in": "r²SCAN", "starting_structure": "a guess, made by putting other elements into another crystal's structure, and relaxing or resizing it with learned potentials"}, "values": {"sites": {"Ba1": {"Vzz_1e21_V_per_m2": -0.02}, "Ba2": {"Vzz_1e21_V_per_m2": -9.16, "asymmetry": 0.29, "isotope": "137Ba", "quadrupole_coupling_size_MHz": 52.3, "highest_NQR_line_MHz": 26.5}, "Ba3": {"Vzz_1e21_V_per_m2": -9.51, "asymmetry": 0.29, "isotope": "137Ba", "quadrupole_coupling_size_MHz": 54.3, "highest_NQR_line_MHz": 27.5}, "Pt": {"Vzz_1e21_V_per_m2": 4.72, "asymmetry": 0.01, "Vzz_axis": "at 54° to its shortest bond (to Si)"}, "Si1": {"Vzz_1e21_V_per_m2": 0.23, "asymmetry": 0.0}, "Si2": {"Vzz_1e21_V_per_m2": -1.26, "asymmetry": 0.0}, "Si3": {"Vzz_1e21_V_per_m2": 1.12, "asymmetry": 0.07}, "Si4": {"Vzz_1e21_V_per_m2": -4.37, "asymmetry": 0.63}, "Si5": {"Vzz_1e21_V_per_m2": 0.5, "asymmetry": 0.61}, "Si6": {"Vzz_1e21_V_per_m2": 0.59, "asymmetry": 0.61}, "Si7": {"Vzz_1e21_V_per_m2": -4.14, "asymmetry": 0.44}, "Si8": {"Vzz_1e21_V_per_m2": 0.7, "asymmetry": 0.32}, "Si9": {"Vzz_1e21_V_per_m2": 0.95, "asymmetry": 0.8}}}, "ground_state": {"method": "r²SCAN", "program": "dft", "energy_above_hull_meV_per_atom": 0, "magnetic_order": "none"}, "notes_on_the_results": {"notes": ["Among the atoms of Pt, Vzz lies along 3 different directions.", "By Löwdin's projections in the DFT code, Pt's d orbitals hold 9.01 electrons, and dxy + dx²−y² − (dxz + dyz)/2 − dz² is +0.01, with z along the axis of Vzz. These counts move charge from anions to cations, so they compare only between sites with like neighbours, and to about 0.03 electron. A positive imbalance makes Vzz more positive, but uneven p orbitals, which aren't counted, often outweigh it.", "The gradient at Pt is what is left of large parts that cancel.", "At Ba1, Ba2, Ba3, Si1, Si2, Si3, Si4, Si5, Si6, Si7, Si8 and Si9, a coarser mesh of k-points may change the gradient by up to a quarter, or by 0.04 × 10²¹ V/m² where it is small.", "At Ba1 the asymmetry comes out as 0.00, and 137Ba's coupling and highest NQR line as 0.125 and 0.062 MHz. Only Vzz is given as a value, and it shows only that the gradient is near zero, since in a metal so small a one may be mostly the k-mesh's noise.", "Where the asymmetry is near 1, Vzz's sign and axis say little."]}, "run_times": {"this_property": ["r²SCAN single point with electric field gradients (54 atoms, 108 k-points): 2.0 min on 4 vCPUs (Intel Xeon).", "r²SCAN single point with electric field gradients on a coarser k-mesh as a check (54 atoms, 54 k-points): 2.3 min on 4 vCPUs (Intel Xeon).", "r²SCAN single point (54 atoms, 108 k-points): 39 s on 16 vCPUs (AMD EPYC).", "Together these used 28 vCPU-minutes."]}}